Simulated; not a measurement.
{"formula": "AgInTe2", "space_group": "I-42d", "property": "refractive index and optical absorption", "method": {"name": "r²SCAN+rVV10 by independent particles, moved to HSE06's gap, without excitons, local fields, phonons or spin–orbit coupling", "program": "dft", "known_error": "In our tests on 54 crystals with direct gaps over 1.2 eV, it missed the refractive index measured below the gap by 3% on average, while Abbe numbers were about a quarter too high, and absorption near the edge was often only half the measured."}, "notes": ["If p, d or f levels of Te form a band edge, spin–orbit coupling mixes them, which can shrink the spread between polarisations.", "The onsets share the error of HSE06's gap. In our tests on 80 compounds of Cu or Ag, HSE06 missed the measured gap by 0.35 eV on average, and was usually too narrow.", "The remaining notes are on the crystal's structure and ground state.", "r²SCAN+rVV10 puts Cu's and Ag's filled d levels too high, so such a compound's gap is typically 0.6 to 1.1 eV too narrow, and can close.", "With spin–orbit coupling a gap in r²SCAN+rVV10 is usually too narrow, so it needn't be nearer the real one than the gap without."], "caution": "Some of these results are doubtful; see the notes after them.", "values": {"refractive_index_at_long_wavelengths": 3.01, "electronic_permittivity": 9.04, "refractive_index_at_589_nm": 3.57, "refractive_index_at_589_nm_by_polarisation": {"across c": 3.58, "along c": 3.55}, "birefringence_at_long_wavelengths": 0.008, "birefringence_at_589_nm": 0.032, "abbe_number": null, "onset_of_direct_absorption_at_1_per_μm_eV": 1.09, "onset_above_band_gap_eV": 0.1, "onset_of_direct_absorption_at_10_per_μm_eV": 2.07, "direct_absorption_at_589_nm_per_μm": 11, "efficiency_of_an_ideal_solar_cell_0.5_μm_thick_by_direct_absorption_percent": 28.6}, "measured": ["Measured: electronic permittivity 11.9 (298 K).", "Measured: electronic permittivity 6.48 (300 K, E perpendicular to [111]).", "Measured: refractive index 3.4 (chalcopyrite)."], "structure": {"cell": {"a": 6.481, "c": 12.74}, "sites": [["Ag", "4a", 0, 0, 0], ["In", "4b", 0, 0, 0.5], ["Te", "8d", 0.2459, 0.25, 0.125]], "relaxed_in": "r²SCAN+rVV10", "starting_structure": "a measured one from the Crystallography Open Database"}, "ground_state": {"method": "r²SCAN+rVV10", "program": "dft", "energy_above_hull_meV_per_atom": 0, "magnetic_order": "none"}, "notes_on_the_results": {"notes": ["Every transition is moved up by 0.43 eV, which makes the least direct gap 0.99 eV, as in HSE06. That is also its band gap.", "The transition across r²SCAN+rVV10's least direct gap, at Γ, is allowed: its Kane energy 2|p|²/m is 3.0 eV, as a mean over polarisations (0.00 across c and 9.0 along c). Another strong transition lies only 0.10 eV higher, and isn't counted.", "Some polarisation reaches 1 per μm at 1.04 eV, and at 1.12 eV all of them do, a spread of 0.08 eV. By axis, it is first reached at 1.12 eV across c and 1.04 eV along c.", "Up to 8 eV, the mean ε₂, smoothed, has peaks of 9.2 at 2.5 eV and 12 at 5.0 eV.", "Light of 589 nm lies above the direct gap, so the index there is the real part of a complex one, which we haven't tested and which can change fast with the wavelength. The mean index doesn't rise from 656 nm to 486, where it is 3.42 and 3.28, so it has no Abbe number.", "Sunlight (AM1.5G) offers 48.7 mA/cm² above the band gap of 0.99 eV, of which a film 500 nm thick on a mirror, with no reflection at its front, absorbs 44.4. With only the radiative loss of a perfect absorber with that gap, a film's efficiency would be 28.6%.", "Spin–orbit coupling, which is left out, narrows the least direct gap by 0.23 eV, and may move the onsets by as much."]}, "run_times": {"this_property": ["HSE06 single point, 2 runs (8 atoms, 75 k-points): 58 to 79 s each on 16 vCPUs.", "r²SCAN+rVV10 single point with independent-particle optics, 2 runs (8 atoms, 147 k-points): 24 s (1 k-point for the optics, 14 empty bands) and 5.4 min (47 empty bands) on 4 vCPUs.", "Together these used 60 vCPU-minutes."]}}